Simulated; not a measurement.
{"material": "TiN(001) on ZrN(001) (rock salt structure)", "family": "metal films on conducting carbides and nitrides", "design": {"metal": "TiN(001)", "substrate": "ZrN(001)"}, "interface": "TiN(001) on ZrN(001) (rock salt structure)", "metal_structure": "rock salt", "model": "A clean film on a clean face, at 0 K. It is strained to a common cell with at least six of its atoms to a layer, and never to a smaller one or a multiple of that, even where the two lattices match, so it usually meets the face at many different sites. The work of adhesion is the work to part them, or twice the metal's surface energy if that is less. The contact angle follows from it by the Young–Dupré equation.", "method": "r²SCAN+rVV10 with PAW at 450 eV, in the DFT code. The learned potential PET-MAD searched for the face's reconstruction and the film's placing, and DFT relaxed the lowest that it found, with the ceramic's lower half held and the film's outer layers rigid. There is no dipole correction. Each material's crystal and surface energy, and an insulator's band edges, were calculated once beforehand, and aren't among this design's timed runs.", "check_against_measurements": {"summary": "The work of adhesion was compared with published wetting, mostly read at second hand (Samsonov 1980, Xiao 1996, Nicholas 1998, Frage 2002, and others). Nearly all is of liquid drops, whose works were divided by 0.78, the median ratio of the liquids' measured tensions to the calculated surface energies. Only six pairs on these crystals were scored, too few for a verdict. Changes between Ag, Cu, Co and Ni on TiN were 0.89 J/m² off, against 1.68 for predicting none. The one change of substrate was 2.7 J/m² off, against a single doubtful angle for Co on ZrN, so the least change is supported only for a change of metal. On TiN and TiC, Ag, Cu, Co and Sn came out 0.5 to 1.2 J/m² too high. Pairs that reacted in the laboratory or were disputed were left out, though some are allowed here, such as Co on TiC. The angle was not scored, and the height is unchecked. Those six are all on the rock salt structure. Two that were found later, Cu on Mo₂C and Ag on Ti₂SnC, were missed by 0.1 and 0.2 J/m². The second was calculated to wet fully, so its value is just twice silver's surface energy. The other structures are unchecked, as are films of Sb, Bi and compounds.", "properties": {"work of adhesion": {"bar": "missed, with an error in a change of 1.30 J/m² where at most 0.45 was allowed, on 4 independent changes where 8 were needed", "least_change_taken_as_resolved": "1.5 J/m²"}}}, "known_limit": "The work to part is the strained film's, while the metal's surface energy is the unstrained one. The contact angle, the cap on the work of adhesion and any interface energy therefore mix the two, and may be biased where the strain changes the film's area by over 5%, as it does in this cell. The size of that bias wasn't calculated.", "warnings": ["The film is perfectly ordered, and none of its elements is let gather at a face. Its contact angle is only formal."], "work_of_adhesion_J_per_m2": 1.4, "work_to_part_J_per_m2": 1.4, "work_to_part_before_sides_relax_J_per_m2": 2.17, "work_to_part_by_PET_MAD_J_per_m2": 0.55, "given_back_as_sides_relax_J_per_m2": {"film": 0.35, "ceramic": 0.42}, "contact_angle_degrees": 102, "metal_surface_energy_J_per_m2": 1.78, "ceramic_surface_energy_mean_of_both_faces_J_per_m2": 1.92, "first_layer_above_highest_ceramic_atom_angstrom": 2.52, "first_layer_to_nearest_ceramic_atom": {"N–Zr": {"least_angstrom": 2.64, "mean_angstrom": 2.83, "film_atoms": 5, "film_atoms_near_the_least": 4, "near_means_within_angstrom": 0.35}, "N–N": {"least_angstrom": 2.89, "mean_angstrom": 2.99, "film_atoms": 5, "film_atoms_near_the_least": 5, "near_means_within_angstrom": 0.35}, "Ti–Zr": {"least_angstrom": 2.98, "mean_angstrom": 3.04, "film_atoms": 5, "film_atoms_near_the_least": 5, "near_means_within_angstrom": 0.35}, "Ti–N": {"least_angstrom": 2.23, "mean_angstrom": 3.01, "film_atoms": 5, "film_atoms_near_the_least": 1, "near_means_within_angstrom": 0.35}}, "in_the_top_angstrom_of_a_cell_of_the_bare_face": "1 N and 1 Zr", "area_angstrom2": 41.9, "film_principal_strains": [-0.0311, -0.0311], "angle_as_laid_between_film_shortest_in_plane_bond_and_face_shortest_repeat_degrees": 18.4, "k_mesh": [4, 4, 1], "structure_relaxed_by_PET_MAD": {"cell_angstrom": [[6.473, 0.0, 0.0], [0.0, 6.473, 0.0], [0.0, 0.0, 27.099]], "elements": ["Zr", "Zr", "Zr", "Zr", "N", "N", "N", "N", "Zr", "Zr", "Zr", "Zr", "N", "N", "N", "N", "Zr", "Zr", "Zr", "Zr", "N", "N", "N", "N", "Zr", "Zr", "Zr", "Zr", "N", "N", "N", "N", "Ti", "Ti", "Ti", "Ti", "Ti", "N", "N", "N", "N", "N", "Ti", "Ti", "Ti", "Ti", "Ti", "N", "N", "N", "N", "N", "Ti", "Ti", "Ti", "Ti", "Ti", "N", "N", "N", "N", "N", "Ti", "Ti", "Ti", "Ti", "Ti", "N", "N", "N", "N", "N"], "positions_angstrom": [[1.618, 1.618, 5.649], [1.618, 4.854, 5.649], [4.855, 1.618, 5.649], [4.855, 4.854, 5.649], [0.0, 3.236, 5.5], [0.0, 6.472, 5.5], [3.237, 3.236, 5.5], [3.237, 6.472, 5.5], [0.0, 0.0, 7.828], [0.0, 3.236, 7.828], [3.236, 0.0, 7.828], [3.236, 3.236, 7.828], [1.618, 1.618, 7.828], [1.618, 4.855, 7.828], [4.855, 1.618, 7.828], [4.855, 4.855, 7.828], [1.618, 1.621, 10.11], [1.618, 4.856, 10.105], [4.855, 1.621, 10.105], [4.856, 4.856, 10.146], [0.004, 3.242, 10.192], [-0.002, 0.003, 10.192], [3.244, 3.237, 10.192], [3.238, -0.003, 10.191], [-0.072, 6.568, 12.416], [0.096, 3.314, 12.42], [3.144, 6.399, 12.414], [3.314, 3.142, 12.418], [1.622, 1.619, 12.322], [1.621, 4.859, 12.342], [4.86, 1.62, 12.342], [4.858, 4.855, 12.574], [7.481, 6.141, 15.337], [4.854, 4.85, 14.818], [8.702, 3.556, 15.338], [6.146, 8.696, 15.335], [10.035, 7.474, 15.339], [6.792, 4.162, 15.044], [4.166, 2.914, 15.047], [8.092, 8.086, 15.282], [5.543, 6.786, 15.046], [9.393, 5.538, 15.049], [9.405, 5.494, 17.315], [6.773, 4.203, 17.315], [4.207, 2.929, 17.314], [8.089, 8.085, 17.369], [5.498, 6.77, 17.315], [7.445, 6.137, 17.354], [4.855, 4.849, 17.25], [8.737, 3.56, 17.356], [6.143, 8.732, 17.354], [10.039, 7.439, 17.355], [7.445, 6.145, 19.486], [4.855, 4.851, 19.486], [8.739, 3.556, 19.486], [6.15, 8.735, 19.486], [10.034, 7.44, 19.486], [6.797, 4.204, 19.486], [4.208, 2.909, 19.486], [8.092, 8.087, 19.486], [5.503, 6.793, 19.486], [9.387, 5.498, 19.486], [9.387, 5.498, 21.599], [6.797, 4.204, 21.599], [4.208, 2.909, 21.599], [8.092, 8.087, 21.599], [5.503, 6.793, 21.599], [7.445, 6.145, 21.599], [4.855, 4.851, 21.599], [8.739, 3.556, 21.599], [6.15, 8.735, 21.599], [10.034, 7.44, 21.599]]}, "structure_relaxed_by_DFT": {"cell_angstrom": [[6.473, 0.0, 0.0], [0.0, 6.473, 0.0], [0.0, 0.0, 27.099]], "elements": ["Zr", "Zr", "Zr", "Zr", "N", "N", "N", "N", "Zr", "Zr", "Zr", "Zr", "N", "N", "N", "N", "Zr", "Zr", "Zr", "Zr", "N", "N", "N", "N", "Zr", "Zr", "Zr", "Zr", "N", "N", "N", "N", "Ti", "Ti", "Ti", "Ti", "Ti", "N", "N", "N", "N", "N", "Ti", "Ti", "Ti", "Ti", "Ti", "N", "N", "N", "N", "N", "Ti", "Ti", "Ti", "Ti", "Ti", "N", "N", "N", "N", "N", "Ti", "Ti", "Ti", "Ti", "Ti", "N", "N", "N", "N", "N"], "positions_angstrom": [[1.618, 1.618, 5.649], [1.618, 4.854, 5.649], [4.855, 1.618, 5.649], [4.855, 4.854, 5.649], [0.0, 3.236, 5.5], [0.0, 6.472, 5.5], [3.237, 3.236, 5.5], [3.237, 6.472, 5.5], [0.0, 0.0, 7.828], [0.0, 3.236, 7.828], [3.236, 0.0, 7.828], [3.236, 3.236, 7.828], [1.618, 1.618, 7.828], [1.618, 4.855, 7.828], [4.855, 1.618, 7.828], [4.855, 4.855, 7.828], [1.618, 1.618, 10.123], [1.618, 4.855, 10.104], [4.855, 1.618, 10.104], [4.855, 4.854, 10.128], [0.005, 3.237, 10.171], [-0.001, 0.006, 10.171], [3.237, 3.231, 10.171], [3.231, -0.001, 10.17], [-0.088, 6.58, 12.443], [0.108, 3.324, 12.444], [3.129, 6.385, 12.443], [3.324, 3.128, 12.444], [1.618, 1.618, 12.298], [1.618, 4.855, 12.306], [4.855, 1.618, 12.306], [4.855, 4.854, 12.519], [7.487, 6.135, 15.176], [4.855, 4.852, 14.753], [8.697, 3.569, 15.176], [6.138, 8.693, 15.176], [10.045, 7.484, 15.176], [6.785, 4.163, 14.938], [4.167, 2.922, 14.939], [8.092, 8.088, 15.184], [5.544, 6.782, 14.939], [9.398, 5.54, 14.94], [9.41, 5.497, 17.185], [6.773, 4.206, 17.184], [4.209, 2.934, 17.184], [8.091, 8.088, 17.241], [5.5, 6.77, 17.184], [7.45, 6.142, 17.217], [4.855, 4.852, 17.167], [8.733, 3.561, 17.217], [6.145, 8.73, 17.217], [10.038, 7.447, 17.217], [7.444, 6.146, 19.366], [4.855, 4.852, 19.366], [8.739, 3.557, 19.366], [6.149, 8.735, 19.366], [10.033, 7.441, 19.366], [6.797, 4.204, 19.366], [4.208, 2.91, 19.366], [8.091, 8.088, 19.366], [5.502, 6.794, 19.366], [9.386, 5.499, 19.366], [9.386, 5.499, 21.478], [6.797, 4.204, 21.478], [4.208, 2.91, 21.478], [8.091, 8.088, 21.478], [5.502, 6.794, 21.478], [7.444, 6.146, 21.478], [4.855, 4.852, 21.478], [8.739, 3.557, 21.478], [6.149, 8.735, 21.478], [10.033, 7.441, 21.478]]}, "run_times": ["search of a film's placings with PET-MAD (72 atoms): 51 s on 16 vCPUs (AMD EPYC).", "r²SCAN+rVV10 relaxation of a slab, 5 runs (32 to 72 atoms): 37 to 142 s each on 16 vCPUs (AMD EPYC)."]}